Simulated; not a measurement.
{"formula": "Rb2LiGaCl6", "space_group": "P-3m1", "property": "effective masses", "method": {"name": "r²SCAN+rVV10 without spin–orbit coupling or phonons, as the bare bands' conductivity masses, averaged over each edge's carriers at 300 K", "program": "The DFT code and BoltzTraP2 26.3.1", "known_error": "In our tests against HSE06 with spin–orbit coupling, r²SCAN's mean masses were 8% off for the electrons of 12 semiconductors and 13% off for the holes of nine, which were mostly too light."}, "notes": ["A carrier's mass is the harmonic mean over directions.", "The distance to the next band is the least at one k-point, among the states within 0.1 eV of the edge.", "The remaining notes are on the crystal's structure and ground state.", "The gap of a halide in r²SCAN+rVV10 is typically 25 to 35% too narrow, by our tests."], "structure": {"cell": {"a": 6.919, "c": 5.946}, "sites": [["Rb", "2d", "1/3", "2/3", 0.2561], ["Li", "1a", 0, 0, 0], ["Ga", "1b", 0, 0, 0.5], ["Cl", "6i", 0.1605, 0.8395, 0.7333]], "relaxed_in": "r²SCAN+rVV10", "starting_structure": "a calculated one from the Alexandria database"}, "values": {"electron_mass_mₑ": 0.77, "electron_masses_by_direction_mₑ": {"in the ab plane": 0.58, "along c": 2.4}, "electron_density_of_states_mass_mₑ": 0.86, "effective_density_of_conduction_states_at_300_K_per_cm3": 2e+19, "conduction_bottom_at": "Γ", "distance_to_the_next_conduction_band_eV": 2.89, "hole_mass_mₑ": 2.1, "hole_masses_by_direction_mₑ": {"in the ab plane": 1.8, "along c": 3.0}, "hole_density_of_states_mass_mₑ": 1.9, "effective_density_of_valence_states_at_300_K_per_cm3": 6.6e+19, "valence_top_at": "Γ", "distance_to_the_next_valence_band_eV": 0.1}, "ground_state": {"method": "r²SCAN+rVV10", "program": "dft", "energy_above_hull_meV_per_atom": 7, "magnetic_order": "none"}, "run_times": {"this_property": ["r²SCAN+rVV10 single point with band energies (10 atoms, 48 k-points, bands at 31 k-points): 10 s on 4 vCPUs (Intel Xeon).", "r²SCAN+rVV10 single point with band energies, 4 runs (10 atoms, 48 k-points): from 6 s (bands at 176 k-points) to 17 s (bands at 320 k-points) on 16 vCPUs, summing to 43 s.", "BoltzTraP2, band interpolation and Boltzmann transport (10 atoms, 6 bands, 432 irreducible k-points): 4 s on 4 vCPUs (Intel Xeon).", "Together these used 12 vCPU-minutes."]}}